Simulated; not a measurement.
{"formula": "PaPuO6", "space_group": "I4/m", "property": "altermagnetism and spin splitting", "method": {"name": "r²SCAN", "program": "dft", "known_error": "Its classing of a given order agreed with a second analysis for all 137 antiferromagnets in our tests, so it is as sure as the calculated order and structure."}, "notes": ["In the calculated order, spins are opposed in half of the Pu–Pu pairs at 5.87 Å and in half at 5.89 Å. The real crystal's pattern can be another.", "The values leave out spin–orbit coupling.", "The remaining notes are on the crystal's structure and ground state.", "Few compounds of Pa have been made, so a missing competing phase is likelier than usual.", "A partly filled 5f shell has several states in r²SCAN, and a calculation can end in one that is up to 0.1 eV per atom above the lowest, with another gap and another ranking of the magnetic orders.", "The moments on plutonium are the spins alone, without the orbital moment, which opposes the spin and is usually as large or larger. The real moments on plutonium, and their order, may be quite different, or they may vanish.", "r²SCAN puts the filled 5f levels of plutonium too high and the empty ones too low, so the real gap may be much wider than r²SCAN's, as it was by 1.5 to 2 eV in our tests of three dioxides.", "With spin–orbit coupling a gap in r²SCAN is usually too narrow, so it needn't be nearer the real one than the gap without.", "r²SCAN can choose the wrong magnetic order, or give one to a crystal that really has none."], "structure": {"cell": {"a": 5.867, "c": 8.359}, "sites": [["Pa", "2a", 0, 0, 0], ["Pu", "2b", 0, 0, 0.5], ["O", "4e", 0, 0, 0.2345], ["O", "8h", 0.2363, 0.3129, 0]], "relaxed_in": "r²SCAN", "starting_structure": "a calculated one from the Alexandria database"}, "values": {"is_altermagnet": false, "largest_spin_moment_within_a_sphere_μB": 1.06}, "ground_state": {"method": "r²SCAN", "program": "dft", "energy_above_hull_meV_per_atom": 129, "magnetic_order": "antiferromagnetic"}, "notes_on_the_results": {"notes": ["It isn't an altermagnet, since a translation takes one spin's atoms to the other's, which makes the two spins' bands the same at every k-point. None of the orders that were searched is one."]}}